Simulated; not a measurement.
{"formula": "Ru5GaAl6", "space_group": "Immm", "property": "optical response and colour of a metal", "method": {"name": "r²SCAN", "program": "dft", "known_error": "In our tests on 21 metals, its reflectance near 633 nm missed the measured one by 4 percentage points in the median, but by 19 to 28 in copper, TiN and AuAl₂, and in an earlier test by 38 in VN."}, "notes": ["The spectrum is that of independent particles, without local fields or spin–orbit coupling. The free electrons' damping isn't calculated, but taken as 0.1 eV. The transitions between bands are smeared by 0.1 eV, and their lifetimes, which would smooth peaks and dips, are left out.", "A reflectance is a flat surface's at normal incidence, and the colour is that of its mirror reflection in daylight. They and ε are means over polarisations. The film is free-standing and has that mean ε, and the sunlight is AM1.5G. The sphere is far smaller than the wavelength, and a value for a range is a mean over photon energy.", "The lowest plasmon is taken as the first energy at which ε₁ rises through zero with an ε₂ under 2, or under 5 if that zero is sharp. The strongest peak of energy loss can lie far higher. Over 8 eV ε₁ often grazes zero, so the plasmon can be many eV wide, and another zero could have counted. Its energy hasn't been tested against measurement."], "values": {"unscreened_plasma_energy_of_free_electrons_eV": 3.45, "least_unscreened_plasma_energy_over_polarisations_eV": 2.64, "polarisation_of_plasmon_and_onset": "along a", "lowest_plasmon_eV": 22.53, "interband_onset_eV": null, "reflectance_percent": {"450 nm": 44, "550 nm": 51, "633 nm": 54, "650 nm": 53}, "permittivity_at_633_nm": {"ε1": 2.2, "ε2": 22}, "interband_ε2": {"0.5 eV": 26, "0.75 eV": 25, "1 eV": 26, "1.25 eV": 28, "1.5 eV": 28, "2 eV": 21, "3 eV": 11, "5 eV": 7.6}, "colour_CIELAB": {"L*": 77, "a*": 0, "b*": 8, "C*": 8}, "sunlight_absorbed_by_an_opaque_piece_percent": 47, "daylight_through_a_10_nm_film_percent": 26, "width_of_hyperbolic_range_eV": 0.0, "absorption_of_a_small_sphere_in_water_um2_per_um3": {"400 to 700 nm": 16, "700 to 1350 nm": 4.7}, "mean_interband_ε2_from_800_to_2500_nm": 27}, "structure": {"cell": {"a": 4.217, "b": 6.19, "c": 12.399}, "sites": [["Ru", "2a", 0, 0, 0], ["Ru", "4i", 0, 0, 0.3536], ["Ru", "4j", 0.5, 0, 0.1716], ["Ga", "2d", 0.5, 0, 0.5], ["Al", "4h", 0, 0.2844, 0.5], ["Al", "8l", 0, 0.2323, 0.1748]], "relaxed_in": "r²SCAN", "starting_structure": "a calculated one from the Alexandria database"}, "ground_state": {"method": "r²SCAN", "program": "dft", "energy_above_hull_meV_per_atom": 8, "magnetic_order": "none"}, "notes_on_the_results": {"notes": ["The free electrons' plasma energy is 3.45 eV (4.5 along a, 2.6 along b and 2.8 along c). The plasmon is given for light polarised along a, where the crystal conducts best. That polarisation's ε₁ first rises through zero at 0.87 eV, but with an ε₂ of 13 that is too damped to count as a plasmon. The lowest zero that is sharp, or has little loss, is the plasmon at 22.53 eV.", "Up to 8 eV, the mean ε₂ of the transitions between bands has a local peak of 28 at 1.3 eV. For light polarised along a, the ε₂ of the transitions between bands is already over 1 at 0.3 eV, the lowest energy that is looked at, so no onset is given. A clear window, in which it stays under 1 just above the plasmon, is looked for only where the plasmon lies under 5 eV.", "At 633 nm, by axis, ε is 9.4 + 20i along a, −5.5 + 26i along b and 2.7 + 19i along c. Depending on the polarisation, it reflects 49% along a, 62% along b and 51% along c, a contrast of 13 points.", "The absorption of a small sphere of it in water has no strong, clear peak between 0.5 and 5 eV, but rises to 41 μm² per μm³ by 5 eV. The sphere's plasmon needs ε₁ near −3.5 and a small ε₂.", "From 1.64 eV to 3.12 eV, ε₁ is negative for one polarisation and positive for another, and that is the widest of several such stretches. But to count as hyperbolic it has to be larger in size than ε₂ in both, and no such range is 0.05 eV wide. Within that stretch it comes nearest at 2.40 eV, where ε is 1.1 + 16i along a, −4.9 + 15i along b and 3.8 + 13i along c."]}, "run_times": {"this_property": ["r²SCAN single point with independent-particle optics (12 atoms, 360 k-points, 76 empty bands, k·p interpolation between the k-points): 21 min on 4 vCPUs (AMD EPYC)."]}}